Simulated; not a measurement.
{"formula": "SrNi3", "space_group": "Pmmn", "property": "plasma frequency and Fermi velocity", "method": {"name": "r²SCAN", "program": "The DFT code and BoltzTraP2 26.3.1", "known_error": "In our tests on 28 metals, its plasma frequencies missed the measured ones by 13% in the median and were mostly too high, most of all in the magnets Fe and FeSn, at 1.7 and 2.6 times the measured."}, "notes": ["BoltzTraP2 interpolated the bands from 618 irreducible k-points. The sums over the Fermi surface are at 300 K, without spin–orbit coupling. The plasma frequency is Drude's, unscreened. All electrons are taken to have one mean free path λ, which isn't calculated. Correlations that make electrons heavier are left out.", "These are the figures of the magnetic order that is given, and can change much with that order.", "The remaining notes are on the crystal's structure and ground state.", "r²SCAN can give a metal moments that are too large, or that the real one lacks, and can choose the wrong order."], "caution": "The crystal's structure or ground state is in some doubt; see the notes after the results.", "values": {"plasma_frequency_eV": 3.67, "rms_fermi_velocity_1e5_m_per_s": 3.8, "resistivity_times_mean_free_path_1e-16_ohm_m2": 16.5, "lowest_plasma_frequency_eV": 1.45, "highest_plasma_frequency_eV": 4.62, "resistivity_times_mean_free_path_along_best_axis_1e-16_ohm_m2": 10.5, "resistivity_times_mean_free_path_along_worst_axis_1e-16_ohm_m2": 117, "spin_polarisation_of_current_percent": 53}, "structure": {"origin_choice": 2, "cell": {"a": 4.011, "b": 6.628, "c": 5.474}, "sites": [["Sr", "2a", 0.25, 0.25, 0.1053], ["Ni", "2b", 0.25, 0.75, 0.402], ["Ni", "4e", 0.25, 0.0652, 0.5871]], "relaxed_in": "r²SCAN", "starting_structure": "a calculated one from the Alexandria database"}, "ground_state": {"method": "r²SCAN", "program": "dft", "energy_above_hull_meV_per_atom": 33, "magnetic_order": "ferromagnetic", "kind_of_order_is_decided_in_this_method": false}, "notes_on_the_results": {"notes": ["The plasma frequency is 4.62 eV along a, 4.11 along b and 1.45 along c, with a root mean square of 3.67.", "The resistivity times λ is 10.5 × 10⁻¹⁶ Ω m² along a, 12.9 along b and 117 along c, with a harmonic mean of 16.5.", "The mean plasma frequency is 3.21 eV for the majority spin and 1.78 eV for the minority spin, which add in squares. In these sums the two spins have 0.19 and 0.46 states per eV and atom, with root-mean-square velocities of 6.15 and 2.19 × 10⁵ m/s. With one relaxation time, the current's spin polarisation is 53%, in favour of the majority spin.", "The remaining notes are on the crystal's structure and ground state.", "Another structure of this formula, one from Alexandria in space group P6_3/mmc, lies 6 meV per atom below the crystal.", "The magnetic order is undecided, since the lowest states are too close to rank with confidence."]}, "run_times": {"this_property": ["r²SCAN single point with band energies, 6 runs (8 atoms, 576 k-points, spin-polarised): from 15 s (bands at 309 k-points) to 40 s (bands at 240 k-points) on 16 vCPUs, summing to 3.1 min.", "BoltzTraP2, band interpolation and Boltzmann transport, 3 runs (8 atoms, 16 bands): from 9 s (96 irreducible k-points) to 9 s (618 irreducible k-points) on 4 vCPUs (AMD EPYC), summing to 27 s.", "Together these used 51 vCPU-minutes."]}}